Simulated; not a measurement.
{"formula": "Ba2IrPt3Sb4", "space_group": "P-4m2", "property": "Mössbauer parameters", "of": {"nucleus": "193Ir"}, "method": {"name": "r²SCAN", "program": "dft", "known_error": "These runs use's own PAW data, which differ from the ground state's."}, "notes": ["Spin–orbit coupling is left out, which can move the gradients at and beside Ir, Pt and Sb. In our tests it moved some heavy elements' by next to nothing, and Bi's in Bi₂Se₃ by over half."], "values": {"sites": {"Ir": {"isomer_shift_mm_per_s": -0.87, "quadrupole_splitting_mm_per_s": 0.47, "Vzz_1e21_V_per_m2": 3.04, "asymmetry": 0, "Vzz_axis": "along c"}}}, "structure": {"cell": {"a": 4.779, "c": 10.56}, "sites": [["Ba", "2g", 0, 0.5, 0.2469], ["Ir", "1a", 0, 0, 0], ["Pt", "1b", 0.5, 0.5, 0], ["Pt", "2g", 0, 0.5, 0.6207], ["Sb", "1c", 0.5, 0.5, 0.5], ["Sb", "1d", 0, 0, 0.5], ["Sb", "2g", 0, 0.5, 0.8807]], "relaxed_in": "r²SCAN", "starting_structure": "a calculated one from the Alexandria database"}, "ground_state": {"method": "r²SCAN", "program": "dft", "energy_above_hull_meV_per_atom": 54, "magnetic_order": "none"}, "notes_on_the_results": {"notes": ["The parameters are for atoms at rest. Velocities are for the γ ray of 73 keV. The splitting has the sign of eQVzz, for the ground level's tabulated quadrupole moment Q of +751 mb (Stone, IAEA, INDC(NDS)-0833, 2021).", "At Ir, a coarser mesh of k-points changes the quadrupole splitting by 0.02 mm/s.", "By Löwdin's projections in the DFT code, Ir's d orbitals hold 8.28 electrons, and dxy + dx²−y² − (dxz + dyz)/2 − dz² is −0.08, with z along the axis of Vzz. These counts move charge from anions to cations, so they compare only between sites with like neighbours, and to about 0.03 electron. A positive imbalance makes Vzz more positive, but uneven p orbitals, which aren't counted, often outweigh it.", "The isomer shift is against Ir metal, from the density at the nucleus by a straight line that is fitted to the measured shifts of 7 sites. So few sites make the known error itself unsure, and five of them are complex ions, which we calculated in salts of our own choice."]}, "run_times": {"this_property": ["r²SCAN single point with electric field gradients (10 atoms, 1,620 k-points): 2.0 min on 4 vCPUs (Intel Xeon).", "r²SCAN single point with electric field gradients on a coarser k-mesh as a check (10 atoms, 768 k-points): 2.3 min on 4 vCPUs (Intel Xeon).", "r²SCAN single point (10 atoms, 384 k-points): 42 s on 4 vCPUs (AMD EPYC).", "Together these used 20 vCPU-minutes."]}}